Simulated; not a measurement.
{"property": "formation energy and charge levels of a defect in a 2D semiconductor or insulator", "host": "monolayer PtSe₂ (1T)", "formula": "PtSe2", "defect": "an interstitial of C inside the layer", "symbol": "C_i", "series": ["Interstitials in monolayer PtSe₂, with what is put in changing", "Monolayers with C as an interstitial, with the host changing"], "method": "Plane-wave PAW DFT in our DFT code, on a free-standing monolayer that repeats only in its plane, with no symmetry and no vibrations. r²SCAN+rVV10 made 100 rough relaxations in a cell of 36 sites at one k-point, from different sites, remade bonds, random moves and net spins, and from the lowest neutral shapes among 120 relaxations in the learned potential PET-MAD and in another. r²SCAN+rVV10 relaxed the lowest few at each charge in the main cell of 75 sites at Γ, and HSE06, which has no dispersion here, relaxed the lowest few of those, and each charge's shape at the next. r²SCAN+rVV10 also tried HSE06's lowest. rev-vdW-DF2 relaxed only r²SCAN+rVV10's lowest, or failing that HSE06's. Each of these three functionals has its own lattice, which is held. Forces were brought under 0.025 eV/Å. The charges from −2 to +2 were tried. The screened hybrid is a single point on HSE06's structure. It is r²SCAN with a share of exact exchange that follows the sheet's calculated screening, from 6% at short range to 100% at long range. Spin–orbit coupling is only in the values that name it, which are single points with any moment along the normal. Each listed charge's lowest state in the main cell was tested by our DFT code's search for lower electronic states. A charged cell is corrected to a lone defect by our own form of the dielectric-slab correction (after Komsa and others, Phys. Rev. X 4, 031044), with r²SCAN+rVV10's static polarisabilities and the far atoms' potentials.", "lab_check_and_known_error": "This kind missed its lab check for levels, sites and ionisation energies, and passed it for the type of doping. The levels were measured by tunnelling in Mo and W dichalcogenides on substrates, while these sheets are free, and are themselves uncertain by 0.1 to 0.35 eV. With spin–orbit shifts added, HSE06's one-electron levels missed 21 measured depths by 0.30 eV on average (14% of the gap, against a mark of 10%), mostly by being shallower, and ordered 87% of clearly different pairs rightly. Its charge transition levels missed 12 by 0.29 eV (15%), the screened hybrid's by 0.27 (14%), and both ordered only 55% rightly. HSE06 had the measured type of doping in 24 of 26 cases, and the site, shape or spin in 10 of 14, some of them measured on thicker crystals, and two hosts' ionisation energies missed by 3% on average. Before doubtful measurements were set aside those were 25 of 29, 10 of 15 and, for three hosts, 6%. No formation energy was checked against a measurement. In r²SCAN+rVV10, and mostly in Mo and W dichalcogenides, a cell about twice as large moved formation energies and levels by 0.02 eV on average (under 1% of the mean energy or gap), though a shallow carrier's can move by 0.2. In that functional VASP repeated 49 formation energies to 0.02 eV on average (0.7% of their mean size), and 99 levels to under 0.01 eV (0.3% of the gap). In 59 cases from across this kind, a search with three times the starts found an HSE06 state that was over 0.1 eV lower (4% of a typical gap) at 10 of 195 charges, by up to 0.85 eV, though at none in a Mo or W dichalcogenide.", "definitions": "A defect counts as named while its guests stay near their sites and no other atom leaves its own by most of a bond. Other defects of the same atoms, such as swaps, weren't searched in full. Charge transition levels are thermodynamic, between the lowest shapes and spins found at each charge, and include the weakly screened energy of charging a sheet in vacuum. Of the band gaps, only the screened hybrid's and G₀W₀'s have that energy too, so a level just beyond another method's edge (a negative depth) can be inside a free sheet's gap. The screened hybrid's depths can be a few tenths of an eV too large, as its gap is mostly wider than G₀W₀'s and lacks spin–orbit coupling. A substrate or a dielectric would narrow the gap, and make donors and acceptors shallower. A carrier spreads over the cell if its mean weight on the outer half of the atoms is over 60% of that on all. A charge that is only such a carrier isn't counted, and a method that doesn't hold a charge has no value for its levels. A defect that is positive at mid-gap acts as a donor, and one that is negative as an acceptor, while a neutral one may still be a deep trap. There two charges are given where a level lies within 0.1 eV, and a neutral defect's spread carrier counts as given up. The screening length is 2π times the in-plane polarisability. One-electron levels are Kohn–Sham eigenvalues above that method's valence band, aligned by the far atoms with no charge correction. They're among the ten bands on either side of the last filled one, less those that spread over the cell. Without spin or spin–orbit coupling each holds two electrons. HSE06's solid reservoirs have r²SCAN+rVV10's cells, which are scaled to its own minimum unless they hold layers, chains or molecules. In a limit that is rich in one of the host's elements, the monolayer sets the other's, and no further compound is considered. A method in which the monolayer is unstable against its elements has no such limits. Heights count from the bent sheet, and nearest atoms are in Å from the defect's middle, with z along the normal. Moments are Hirshfeld's. A small v is a vacancy.", "notes": ["HSE06 suits metals poorly, so its formation energies that rest on metallic Pt are less sure, though the levels don't rest on that. In HSE06, r²SCAN+rVV10 and rev-vdW-DF2 that metal has a cohesion of about 4.9, 6.1 and 5.9 eV an atom.", "In HSE06 and r²SCAN+rVV10 neutral C_i is metastable, since the same atoms are lower as another defect, which is described at the end. No barrier between them was calculated, and no other neutral value is of that form.", "In HSE06 the level to the charge +2 lies well inside the valence band, and isn't listed.", "In HSE06 the level to the charge -2 lies well inside the conduction band, and isn't listed."], "host_values": {"lattice_constants_Å": {"HSE06": [3.692], "r²SCAN+rVV10": [3.684], "rev-vdW-DF2": [3.719]}, "bonds_in_HSE06_Å": {"Pt–Se": [2.5]}, "band_gap_eV": {"HSE06": 1.98, "screened hybrid": 2.47, "r²SCAN+rVV10": 1.57, "rev-vdW-DF2": 1.3, "r²SCAN+rVV10 with spin–orbit coupling": 1.4, "G₀W₀ from r²SCAN, on HSE06's structure": 2.35}, "valence_band_from_the_vacuum_eV": {"HSE06": -6.13, "screened hybrid": -6.44, "r²SCAN+rVV10": -5.95, "rev-vdW-DF2": -5.86, "r²SCAN+rVV10 with spin–orbit coupling": -5.75}, "static_screening_length_in_r²SCAN+rVV10_Å": 45.9, "formation_energy_eV_per_formula_unit": {"HSE06": -1.55, "r²SCAN+rVV10": -1.06, "rev-vdW-DF2": -0.88}}, "formation_energy_when_neutral_eV": {"caution": "Some of these results are doubtful; see the notes after them.", "from graphite": {"HSE06": 4.04, "r²SCAN+rVV10": 3.91, "rev-vdW-DF2": 3.72}, "notes_on_the_results": {"caution": ["At the charge 0 the same atoms were 0.7 eV lower as another defect, in HSE06, which isn't counted."]}}, "energy_released_as_the_free_neutral_atom_joins_the_sheet_eV": {"HSE06": 3.65, "r²SCAN+rVV10": 3.8, "rev-vdW-DF2": 4.1}, "charge_with_the_Fermi_level_at_mid_gap": {"HSE06": "0", "screened hybrid": "0", "r²SCAN+rVV10": "0", "rev-vdW-DF2": "0"}, "charges_stable_within_the_gap": {"HSE06": [1, 0, -1], "screened hybrid": [1, 0, -1]}, "charge_transition_levels": [{"transition": "(+1/0)", "caution": "Some of these results are doubtful; see the notes after them.", "from_the_vacuum_eV": {"HSE06": -5.63, "screened hybrid": -5.62, "r²SCAN+rVV10": -5.61, "rev-vdW-DF2": -5.65, "r²SCAN+rVV10 with spin–orbit coupling": -5.63}, "above_the_valence_band_eV": {"HSE06": 0.5, "screened hybrid": 0.82, "r²SCAN+rVV10": 0.34, "rev-vdW-DF2": 0.21, "r²SCAN+rVV10 with spin–orbit coupling": 0.12}, "below_the_conduction_band_eV": {"HSE06": 1.48, "screened hybrid": 1.65, "r²SCAN+rVV10": 1.23, "rev-vdW-DF2": 1.09, "r²SCAN+rVV10 with spin–orbit coupling": 1.27}, "notes_on_the_results": {"caution": ["At the charge 0 the same atoms were 0.7 eV lower as another defect, in HSE06, which isn't counted."]}}, {"transition": "(0/-1)", "caution": "Some of these results are doubtful; see the notes after them.", "from_the_vacuum_eV": {"HSE06": -4.63, "screened hybrid": -4.65, "r²SCAN+rVV10": -4.58, "rev-vdW-DF2": -4.61, "r²SCAN+rVV10 with spin–orbit coupling": -4.56}, "above_the_valence_band_eV": {"HSE06": 1.5, "screened hybrid": 1.79, "r²SCAN+rVV10": 1.37, "rev-vdW-DF2": 1.25, "r²SCAN+rVV10 with spin–orbit coupling": 1.19}, "below_the_conduction_band_eV": {"HSE06": 0.48, "screened hybrid": 0.69, "r²SCAN+rVV10": 0.2, "rev-vdW-DF2": 0.05, "r²SCAN+rVV10 with spin–orbit coupling": 0.2}, "notes_on_the_results": {"caution": ["At the charge 0 the same atoms were 0.7 eV lower as another defect, in HSE06, which isn't counted. At the charge -1 the same atoms were 0.5 eV lower as another defect, in r²SCAN+rVV10's rough search, which isn't counted."]}}], "agreement_of_the_methods": "HSE06, r²SCAN+rVV10 and rev-vdW-DF2 agree on the sign of the formation energy from the elements, and span 0.32 eV, or 8% of the largest. HSE06, screened hybrid, r²SCAN+rVV10 and rev-vdW-DF2 agree on its charge at mid-gap. From the vacuum, the 4 functionals' (+1/0) levels span 0.04 eV, or 2% of HSE06's gap. From the vacuum, the 4 functionals' (0/-1) levels span 0.07 eV, or 4% of HSE06's gap.", "states": [{"charge": 1, "method": "HSE06", "net_spin_μB": 1, "structure": "One Pt lies 1.43 Å along the normal and 0.19 Å sideways from a site of Pt, with 1 C at 1.96 Å and 3 Se at 2.44 (×2) and 2.52 Å. From it, that site's other neighbours are 3 Se at 3.21 and 3.35 (×2) Å. One C lies 0.53 Å along the normal and 0.05 Å sideways from a site of Pt, with 1 Pt at 1.96 Å and 3 Se at 2.01 and 2.04 (×2) Å. The sheet bends by 0.2 Å across the cell.", "largest_moments_μB": ["Pt 0.36", "Se 0.27", "Se 0.06", "Se 0.06"], "Bader_charges_e": ["Pt +0.18", "C -0.44"], "one_electron_levels_in_the_gap_eV": {"HSE06": ["0.19: up, filled, 70% on Se, 29% on Pt", "1.71: up, empty, 46% on Pt, 45% on Se, 9% on C", "1.93: up, empty, 58% on Se, 40% on Pt", "0.09: down, filled, 80% on Se, 20% on Pt", "1.18: down, empty, 56% on Se, 43% on Pt", "1.77: down, empty, 48% on Se, 45% on Pt, 7% on C", "1.96: down, empty, 58% on Se, 40% on Pt"], "r²SCAN+rVV10 with spin–orbit coupling": ["0.11: filled", "0.56: empty", "1.07: empty", "1.12: empty", "1.31 (×3): empty"]}, "charge_correction_eV": 0.75, "nearest_atoms": ["Pt 0.06 -0.03 -1.59", "C -0.06 0.03 0.37", "Se 1.55 -0.89 1.13", "Se -1.71 -0.89 1.13", "Se -0.08 1.93 1.12", "Se -0.20 -2.46 -1.70", "Se 2.03 1.41 -1.71", "Se -2.12 1.22 -1.69", "Pt -1.91 3.18 -0.14", "Pt -3.71 0.06 -0.14", "Pt 1.68 -3.11 -0.14", "Pt 3.53 0.10 -0.14", "Pt 1.75 3.23 -0.07", "Pt -1.93 -3.13 -0.07"]}, {"charge": 0, "method": "HSE06", "net_spin_μB": 0, "structure": "One Pt lies 1.50 Å along the normal from a site of Pt, with 1 C at 1.94 Å and 3 Se at 2.48 Å. From it, that site's other neighbours are 3 Se at 3.33 Å. One C lies 0.44 Å along the normal from a site of Pt, with 1 Pt at 1.94 Å and 3 Se at 2.04 Å. The sheet bends by 0.2 Å across the cell.", "Bader_charges_e": ["Pt +0.10", "C -0.41"], "one_electron_levels_in_the_gap_eV": {"HSE06": ["0.52 (×2): filled, 62% on Se, 37% on Pt"], "r²SCAN+rVV10 with spin–orbit coupling": ["0.35 (×2): filled", "0.38 (×2): filled", "1.29 (×2): empty"]}, "nearest_atoms": ["Pt 0.00 0.00 -1.67", "C 0.00 0.00 0.27", "Se 0.00 1.88 1.08", "Se 1.62 -0.94 1.08", "Se -1.62 -0.94 1.08", "Se 2.14 1.24 -1.70", "Se -2.14 1.24 -1.70", "Se 0.00 -2.48 -1.70", "Pt -1.84 3.14 -0.12", "Pt 1.80 -3.16 -0.12", "Pt 3.64 0.02 -0.12", "Pt 1.84 3.14 -0.12", "Pt -3.64 0.02 -0.12", "Pt -1.80 -3.16 -0.12"], "next_states_found": [{"higher_by_eV": {"HSE06": 0.22}, "net_spin_μB": 0, "structure": "One Se lies 0.36 Å outwards and 1.04 Å sideways from a site of Se, with 1 C at 1.98 Å and 2 Pt at 2.48 and 2.56 Å. From it, that site's other neighbours are 1 Pt at 3.64 Å. One C lies 0.96 Å from the sheet's middle plane, in a hollow, with 2 Se at 1.89 and 1.98 Å and 2 Pt at 2.12 Å. Of the host's atoms, these have drawn apart: Pt–Se from 2.50 to 3.34 Å and Pt–Se from 2.50 to 3.38 Å. The sheet bends by 0.2 Å across the cell."}]}, {"charge": -1, "method": "HSE06", "net_spin_μB": 1, "structure": "One Se lies 0.31 Å outwards and 1.04 Å sideways from a site of Se, with 1 C at 1.99 Å and 2 Pt at 2.46 and 2.54 Å. From it, that site's other neighbours are 1 Pt at 3.63 Å. One C lies 0.95 Å from the sheet's middle plane, in a hollow, with 2 Se at 1.89 and 1.99 Å and 2 Pt at 2.10 Å. Of the host's atoms, these have drawn apart: Pt–Se from 2.50 to 3.34 Å and Pt–Se from 2.50 to 3.37 Å. The sheet bends by 0.2 Å across the cell.", "largest_moments_μB": ["Se 0.38", "Pt 0.38"], "Bader_charges_e": ["Se +0.12", "C -0.53"], "one_electron_levels_in_the_gap_eV": {"HSE06": ["0.24: up, filled, 76% on Se, 19% on Pt, 5% on C", "0.58: up, filled, 66% on Se, 33% on Pt", "0.09: down, filled, 81% on Se, 15% on Pt", "0.27: down, filled, 75% on Se, 18% on Pt, 6% on C", "1.85: down, empty, 57% on Se, 42% on Pt"], "r²SCAN+rVV10 with spin–orbit coupling": ["0.16 (×2): filled", "0.55: filled", "1.24: empty"]}, "charge_correction_eV": 0.74, "nearest_atoms": ["Se 0.47 -0.82 -1.62", "C -0.47 0.82 -1.03", "Se -0.43 2.34 -2.16", "Pt 1.23 0.64 0.19", "Pt -2.30 0.56 0.00", "Pt -0.63 -2.49 -0.05", "Pt 3.20 -2.51 0.07", "Se -0.60 -0.50 1.46", "Se -2.54 -1.53 -1.28", "Pt -0.52 3.97 -0.27", "Se 1.27 -3.51 1.22", "Se -2.25 2.81 1.08", "Se 3.22 -0.43 1.40", "Se 1.20 2.89 1.22", "Se 3.05 1.68 -1.20", "Se 3.16 -4.59 -1.29", "Se 5.00 -1.45 -1.23", "Se -0.57 -4.64 -1.35", "Se -4.14 1.67 -1.36"], "next_states_found": [{"higher_by_eV": {"HSE06": 0.62}, "net_spin_μB": 1, "structure": "One Pt lies 1.47 Å along the normal from a site of Pt, with 1 C at 1.96 Å and 3 Se at 2.48 Å. From it, that site's other neighbours are 3 Se at 3.31 Å. One C lies 0.48 Å along the normal from a site of Pt, with 1 Pt at 1.96 Å and 3 Se at 2.02 Å. Around a taken site of Pt, Se–Se has closed from 3.69 to 3.24 Å (×3). The sheet bends by 0.1 Å across the cell."}]}], "lowest_neutral_shapes_of_the_search": [{"method": "r²SCAN+rVV10, roughly, in the small cell", "above_the_lowest_eV": 0.0, "net_spin_μB": 0, "structure": "One Pt lies 1.47 Å along the normal from a site of Pt, with 1 C at 1.95 Å and 3 Se at 2.46 Å. From it, that site's other neighbours are 3 Se at 3.34 Å. One C lies 0.48 Å along the normal from a site of Pt, with 1 Pt at 1.95 Å and 3 Se at 2.05 (×2) and 2.07 Å."}, {"method": "r²SCAN+rVV10, roughly, in the small cell", "above_the_lowest_eV": 0.25, "net_spin_μB": 0, "structure": "One C lies 0.96 Å from the sheet's middle plane, in a hollow, with 2 Se at 1.89 and 2.01 Å and 2 Pt at 2.12 Å. Of the host's atoms, these have drawn apart: Pt–Se from 2.51 to 3.36 Å, Pt–Se from 2.51 to 3.38 Å and Pt–Se from 2.51 to 3.56 Å. The sheet bends by 0.1 Å across the cell."}, {"method": "r²SCAN+rVV10, roughly, in the small cell", "above_the_lowest_eV": 0.62, "net_spin_μB": 0, "structure": "One Pt lies 1.52 Å along the normal and 0.71 Å sideways from a site of Pt, with 1 C at 1.92 Å and 3 Se at 2.36 (×2) and 3.00 Å. From it, that site's other neighbours are 3 Se at 3.32 and 3.47 (×2) Å. One C lies 0.16 Å along the normal and 0.65 Å sideways from a site of Pt, with 1 Pt at 1.92 Å and 3 Se at 1.99 and 2.04 (×2) Å. Around a taken site of Pt, Se–Se has closed from 3.68 to 3.15 Å."}, {"method": "r²SCAN+rVV10, roughly, in the small cell", "above_the_lowest_eV": 1.06, "net_spin_μB": 2, "structure": "One Pt lies 1.17 Å along the normal and 0.91 Å sideways from a site of Pt, with 1 C at 1.98 Å, 3 Se at 2.37 (×2) and 2.65 Å and 2 Pt at 3.25 Å. From it, that site's other neighbours are 3 Se at 3.19 and 3.42 (×2) Å. One C lies 0.06 Å along the normal and 0.72 Å sideways from a site of Pt, with 3 Se at 1.97 and 2.04 (×2) Å and 1 Pt at 1.98 Å. Around a taken site of Pt, Se–Se has closed from 3.68 to 3.19 Å."}], "the_same_neutral_atoms_as_another_defect": {"lower_by_eV": {"HSE06": 0.65, "r²SCAN+rVV10": 0.7}, "method": "HSE06", "net_spin_μB": 0, "structure": "One Se lies 0.94 Å outwards and 0.64 Å sideways from a site of Se, with 1 C at 1.81 Å and 1 Pt at 2.60 Å. From it, that site's other neighbours are 2 Pt at 3.38 Å. One C lies 0.49 Å inwards and 0.43 Å sideways from a site of Se, with 1 Se at 1.81 Å and 2 Pt at 2.05 Å."}, "run_times": ["r²SCAN+rVV10 single point in our DFT code (36 atoms): 16 s on 4 vCPUs (AMD EPYC).", "r²SCAN+rVV10 rough relaxations of the search, up to eight in turn, in our DFT code, 18 runs (37 atoms): 44 to 847 s each on 4 vCPUs (AMD EPYC, Intel Xeon).", "relaxations with a learned potential, and not DFT (37 atoms): 17 s on one shared H100.", "relaxations with the learned potential PET-MAD, and not DFT (37 atoms): 184 s on 16 vCPUs (AMD EPYC).", "r²SCAN+rVV10 single point in our DFT code, 7 runs (75 to 76 atoms): 28 to 71 s each on 16 vCPUs (AMD EPYC).", "r²SCAN+rVV10 relaxation in our DFT code, 12 runs (76 atoms): 45 to 129 s each on 16 vCPUs (AMD EPYC).", "HSE06 single point in our DFT code (75 atoms): 15 s on one H200.", "HSE06 relaxation in our DFT code, 9 runs (76 atoms): 13 to 31 s each on one H200.", "HSE06 relaxation in our DFT code (76 atoms): 16 s on one H100.", "r²SCAN+rVV10 search for a lower electronic state in our DFT code, 6 runs (76 atoms): 128 to 282 s each on 16 vCPUs (AMD EPYC).", "HSE06 search for a lower electronic state in our DFT code, 4 runs (76 atoms): 32 to 41 s each on one H200.", "HSE06 relaxation in our DFT code, 8 runs (76 atoms): 82 to 282 s each on 16 vCPUs (AMD EPYC).", "screened hybrid single point in our DFT code (75 atoms): 23 s on one H200.", "screened hybrid single point with a search for a lower electronic state in our DFT code, 3 runs (76 atoms): 1,298 to 2,227 s each on 16 vCPUs (AMD EPYC).", "rev-vdW-DF2 single point in our DFT code (75 atoms): 21 s on 16 vCPUs (AMD EPYC).", "rev-vdW-DF2 relaxation with a search for a lower electronic state in our DFT code, 5 runs (76 atoms): 33 to 103 s each on 16 vCPUs (AMD EPYC).", "r²SCAN+rVV10 spin–orbit single point in our DFT code (75 atoms): 12 s on one H100.", "r²SCAN+rVV10 spin–orbit single point with a search for a lower electronic state in our DFT code, 4 runs (76 atoms): 166 to 349 s each on 32 vCPUs (AMD EPYC).", "HSE06 search for a lower electronic state in our DFT code (76 atoms): 508 s on 16 vCPUs (AMD EPYC).", "screened hybrid single point with a search for a lower electronic state in our DFT code, 2 runs (76 atoms): 89 to 90 s each on one H200.", "r²SCAN+rVV10 spin–orbit single point with a search for a lower electronic state in our DFT code (76 atoms): 30 s on one H200.", "HSE06 search for a lower electronic state in our DFT code (76 atoms): 27 s on one H100.", "screened hybrid single point with a search for a lower electronic state in our DFT code, in which at least one calculation stopped for want of memory (76 atoms): 1,647 s on 16 vCPUs (AMD EPYC)."]}